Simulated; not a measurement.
{"formula": "AlWO4", "space_group": "C2/m", "property": "a calculation that gave no result", "of": {"calculation": "a search for hops in a learned potential", "settings": {"ion": "Al", "by": "interstitial"}}, "method": {"name": "a search for hops in a learned potential, for the crystal as relaxed in r²SCAN+U (U = 3 eV on W)", "program": "UPET 0.3.1, and the DFT code"}, "notes": ["The remaining notes are on the crystal's structure and ground state.", "In our tests on oxides, the gap in r²SCAN with a U missed measured ones by 0.5 eV on average, and was about as often too wide as too narrow."], "caution": "The crystal's structure or ground state is in some doubt; see the notes after the results.", "structure": {"cell": {"a": 9.114, "b": 5.726, "c": 4.563, "beta": 92.34}, "sites": [["Al", "4i", 0.2393, 0, 0.5107], ["W", "4g", 0, 0.272, 0], ["O", "4i", 0.0972, 0, 0.8008], ["O", "4i", 0.3849, 0, 0.2219], ["O", "8j", 0.1506, 0.2544, 0.3028]], "relaxed_in": "r²SCAN+U (U = 3 eV on W)", "starting_structure": "a measured one from the Crystallography Open Database"}, "ground_state": {"method": "r²SCAN+U", "program": "dft", "energy_above_hull_meV_per_atom": 0, "magnetic_order": "none"}, "notes_on_the_results": {"notes": ["No barrier is given for interstitial Al in all three directions, since the search in the learned potential failed to reach the saddle of a hop that may decide the barrier, and a second search, in PET-OMat, gave no sound path either. So DFT had no sound path to calculate. The search ran in the learned potential PET-MAD, in a supercell of 72 atoms that repeats every 9.1 Å, with the crystal's lattice held. The interstitial and its saddles were then relaxed again in a cell of 288 atoms (13.5 Å), whose energies are given. The potential has no notion of charge. The interstitial can rest in several forms. Form A is at (0.25, 0.25, 0.00), with 6 O at 1.76 to 1.95 Å and 2 W at 2.55 Å. Form B, which is 0.07 eV higher, is at (0.00, 0.24, 0.50), with 6 O at 1.77 to 1.95 Å and 2 W at 2.56 Å. Form C, which is 0.09 eV higher, is at (0.74, 0.50, 0.01), with 6 O at 1.76 to 1.95 Å and 2 Al at 2.52 Å. Form D, which is 0.18 eV higher, is at (0.50, 0.00, 0.50), with 6 O at 1.77 to 1.92 Å and 2 Al at 2.57 Å. Energies are counted from the interstitial's lowest form. The interstitial's lowest hops are one from form A to form C, of 1.43 Å along b, with its saddle at 0.60 eV; one from form B to form D, of 1.47 Å along b, at 0.85 eV; one from form C to form C, in which 2 atoms move together, by 2.29 and 2.27 Å, at 1.07 eV (1.35 in the smaller cell); one from form B to form C, in which 2 atoms move together, by 2.58 and 2.27 Å, at 2.32 eV; one from form C to form D, of 3.36 Å along [1 0 −2], at 2.45 eV. Of 40 candidate hops, 23 were followed to a saddle, and 18 of those proved to be several hops in a row. As the potential relaxes them, without DFT, the hops that it followed to a saddle cross the crystal in all three directions at 2.32 eV, which is at best an upper limit. That figure doesn't count as a value. Halfway along, and roughly relaxed by the potential in the smaller cell, 2 hops whose saddles weren't reached lie at 1.21 eV and 1.29 eV. The search broke down there, so that is no result. Their bands had their highest images at 1.33 eV and 17.31 eV when given up, which is no result either. The search was then repeated with PET-OMat as the potential. As the potential relaxes them, without DFT, the hops that it followed to a saddle cross the crystal in all three directions at 2.13 eV, which is at best an upper limit. That figure doesn't count as a value. Halfway along, and roughly relaxed by the potential in the smaller cell, 3 hops whose saddles weren't reached lie at 0.50 eV, 2.48 eV and 2.88 eV. The search broke down there, so that is no result. Their bands had their highest images at 17.81 eV, 126.99 eV and 22.01 eV when given up, which is no result either. Every barrier, place, length and energy here, but the perfect crystal's, comes from structures that the learned potential relaxed and DFT didn't. Fixed settings of the search for hops, unless a run says otherwise: BFGS relaxes the defect's forms to 0.015 eV/Å or for 150 steps, whichever comes first. A band starts with 5 to 9 images between its ends, and has springs of 1 eV/Å² and the improved tangent. FIRE moves it to 0.3 eV/Å or for 25 steps, and then, with its top image climbing and looser limits for the others, to 0.04 eV/Å or for 80 steps. A band that passes a resting place is split there. A top image that hasn't settled is then moved on its own, by BFGS. A hop is given up if its ends relax to other places, if over 0.12 eV/Å is left on its top image, or if an atom jumps over 2.2 Å between images. In a larger cell BFGS relaxes each form and saddle to 0.01 eV/Å or for 110 steps, with a saddle kept from moving along its band. Any band still running 120 minutes into the search is stopped, and so is any relaxation at 180 minutes. In the supercell the potential has 0.60 eV for the saddle that limits its own easiest path, and on the same structures, with no atom moved, a second potential, PET-OMat, has 0.65 eV.", "The remaining notes are on the crystal's structure and ground state.", "One compound that might be among its lowest competing phases, W₈O₂₁ (from the Materials Project, space group Pbam, with 116 atoms in its primitive cell), went uncalculated, so the energy above the hull may be too low."]}, "run_times": {"this_calculation": ["The learned potential PET-MAD, relaxations and nudged elastic bands for an interstitial's hops (73 atoms, at least 23 paths, minima and saddles relaxed again with 289 atoms): 1.9 h on 16 vCPUs (AMD EPYC).", "The learned potential PET-OMat, relaxations and nudged elastic bands for an interstitial's hops (73 atoms, at least 29 paths, minima and saddles relaxed again with 289 atoms): 99 min on 16 vCPUs (AMD EPYC).", "Together these used 57 vCPU-hours."]}}